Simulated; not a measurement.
{"formula": "Zr4InC2S", "space_group": "P-6m2", "property": "orbital make-up of the electronic states", "method": {"name": "r²SCAN, with Löwdin's projections of the states", "program": "our DFT code", "known_error": "In our tests on 61 crystals, our DFT code and VASP agreed within 0.05 eV on a centre and 1 point on a share nine times in ten, but another choice of orbitals often changes a share by 10 to 60% of itself, and typically moves a centre by 0.1 eV, or by 0.3 for an early metal's d and 0.7 for a metal's p."}, "notes": ["Our DFT code projects the states on free atoms' orbitals, made orthogonal by Löwdin's method, and our own script averages over energy, so counts and shares are approximate.", "A shell's centre is the mean energy of the middle 80% of its filled states, over all its element's atoms, and its marks are the means around their 10% and 90% points. Its count includes its share of the bonds, so a formally empty shell has one too.", "Energies are from the Fermi level, and states are counted down to −17 eV. A shell may have gaps between its marks, so its centre is a mean and needn't be a level. Weight in a distant band can pull a mark far out, and the centre too.", "Densities of states are of both spins, and are converged to about 5%, except beside narrow peaks and in dips. Those at the Fermi level are averaged over about 0.1 eV, so beside a steep edge they take in its tail.", "The rest of the states lies in shells that aren't named, such as most elements' outer s, or in no orbital, as between the atoms. Most metals' empty p shells aren't projected on, so their neighbours' counts and shares take in part of that weight.", "These states are calculated without spin–orbit coupling, which would split In 5p."], "values": {"filled_shells": {"Zr 4d": {"electrons_per_atom": 2.9, "centre_eV": -2.92, "lower_mark_eV": null, "upper_mark_eV": -0.6}, "In 5s": {"electrons_per_atom": 1.2, "centre_eV": -5.17, "lower_mark_eV": -7.5, "upper_mark_eV": -2.3}, "In 5p": {"electrons_per_atom": 2.2, "centre_eV": -2.13, "lower_mark_eV": -6.1, "upper_mark_eV": -0.7}, "C 2p": {"electrons_per_atom": 3.3, "centre_eV": -3.33, "lower_mark_eV": -4.4, "upper_mark_eV": -2.5}, "S 3p": {"electrons_per_atom": 4.6, "centre_eV": -5.06, "lower_mark_eV": -6.5, "upper_mark_eV": -3.0}}, "states_at_the_fermi_level_per_eV_per_atom": 0.21, "mean_states_per_eV_per_atom_in_ranges_from_the_fermi_level": {"−1.5 to 0 eV": 0.46, "−0.3 to 0 eV": 0.25, "0 to 0.3 eV": 0.21, "0 to 1.5 eV": 0.35}, "shares_at_the_fermi_level_percent": {"Zr 4d": 82, "In 5p": 7, "C 2p": 3, "In 5s": 2, "S 3p": 1, "the rest": 5}, "states_at_the_fermi_level_per_eV_per_atom_of_its_element": {"Zr 4d": 0.34, "In 5s": 0.028, "In 5p": 0.12, "C 2p": 0.023, "S 3p": 0.021}}, "structure": {"cell": {"a": 3.396, "c": 13.589}, "sites": [["Zr", "2g", 0, 0, 0.365], ["Zr", "2h", "1/3", "2/3", 0.1838], ["In", "1a", 0, 0, 0], ["C", "2i", "2/3", "1/3", 0.2737], ["S", "1d", "1/3", "2/3", 0.5]], "relaxed_in": "r²SCAN", "starting_structure": "a calculated one from the Open Quantum Materials Database"}, "ground_state": {"method": "r²SCAN", "program": "our DFT code", "energy_above_hull_meV_per_atom": 0, "magnetic_order": "none"}, "notes_on_the_results": {"notes": ["Part of Zr 4d lies far down, among the s bands, which pull its lower mark down to −8.2 eV, so that isn't given as a value.", "Within 1.5 eV of the Fermi level the density of states, per eV and atom and averaged over about 0.1 eV, is highest (0.69) at −1.35 eV. It stays above half of that from −1.68 to −0.43 eV, which reaches beyond those 1.5 eV. Within 1.5 eV of the Fermi level it is lowest (0.21) at the Fermi level."]}, "run_times": {"this_property": ["Our DFT code, r²SCAN single point with density of states (8 atoms, 432 k-points, 2,420-point k-mesh for the density of states): 41 s on 4 vCPUs (AMD EPYC)."]}}